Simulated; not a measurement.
{"formula": "Ba3Pd", "space_group": "Imm2", "property": "plasma frequency and Fermi velocity", "method": {"name": "r²SCAN+rVV10", "program": "The DFT code and BoltzTraP2 26.3.1", "known_error": "In our tests on 28 metals, its plasma frequencies missed the measured ones by 13% in the median and were mostly too high, most of all in the magnets Fe and FeSn, at 1.7 and 2.6 times the measured."}, "notes": ["BoltzTraP2 interpolated the bands from 485 irreducible k-points. The sums over the Fermi surface are at 300 K, without spin–orbit coupling. The plasma frequency is Drude's, unscreened. All electrons are taken to have one mean free path λ, which isn't calculated. Correlations that make electrons heavier are left out.", "These are the figures of the magnetic order that is given, and can change much with that order."], "values": {"plasma_frequency_eV": 1.23, "rms_fermi_velocity_1e5_m_per_s": 2.21, "resistivity_times_mean_free_path_1e-16_ohm_m2": 78.1, "lowest_plasma_frequency_eV": 1.06, "highest_plasma_frequency_eV": 1.31, "resistivity_times_mean_free_path_along_best_axis_1e-16_ohm_m2": 70.1, "resistivity_times_mean_free_path_along_worst_axis_1e-16_ohm_m2": 98.1, "spin_polarisation_of_current_percent": -9}, "structure": {"cell": {"a": 4.149, "b": 12.311, "c": 7.496}, "sites": [["Ba", "2a", 0, 0, 0], ["Ba", "4d", 0, 0.168, 0.4892], ["Pd", "2b", 0, 0.5, 0.8143]], "relaxed_in": "r²SCAN+rVV10", "starting_structure": "a calculated one from the Alexandria database"}, "ground_state": {"method": "r²SCAN+rVV10", "program": "dft", "energy_above_hull_meV_per_atom": null, "magnetic_order": "ferrimagnetic", "kind_of_order_is_decided_in_this_method": false}, "notes_on_the_results": {"notes": ["The plasma frequency is 1.31 eV along c, 1.30 along a and 1.06 along b, with a root mean square of 1.23.", "The resistivity times λ is 70.1 × 10⁻¹⁶ Ω m² along c, 71.6 along a and 98.1 along b, with a harmonic mean of 78.1.", "The mean plasma frequency is 0.83 eV for the majority spin and 0.91 eV for the minority spin, which add in squares. In these sums the two spins have 0.30 and 0.27 states per eV and atom, with root-mean-square velocities of 2.05 and 2.36 × 10⁵ m/s. With one relaxation time, the current's spin polarisation is 9%, in favour of the minority spin.", "The remaining notes are on the crystal's structure and ground state.", "The magnetic order is undecided, since the lowest states are too close to rank with confidence. The spin density's absolute value adds up to 1.28 μB per formula unit, and the moments within atomic spheres, without their signs, to 0.01. Before it's relaxed, this state lies 6.5 meV per atom below the one without spin. DFT often gives a metal weak moments that the real one lacks, so this one's may not be real.", "The energy above the hull has no value, since the competing phases weren't searched for spins that no one atom holds, which could lower them too. The crystal's state without spin lies at least 81 meV per atom above the hull, by our list of measured and predicted phases in the same method, and perhaps much more. Another structure of this formula, one built by analogy with a form of Ca₃Pd, in space group Pnma, lies 53 meV per atom below the crystal's state without spin."]}, "run_times": {"this_property": ["r²SCAN+rVV10 single point with band energies, 5 runs (4 atoms, 1,152 k-points, spin-polarised): from 59 s (bands at 320 k-points) to 4.0 min (bands at 188 k-points) on 16 vCPUs (Intel Xeon), summing to 12 min.", "BoltzTraP2, band interpolation and Boltzmann transport, 3 runs (4 atoms, 9 bands): from 4 s (485 irreducible k-points) to 6 s (188 irreducible k-points) on 16 vCPUs, summing to 16 s.", "Together these used 3.2 vCPU-hours."]}}